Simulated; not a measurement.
{"formula": "La4SnCSb", "space_group": "Cmcm", "property": "magnetic ground state among collinear orders", "method": {"name": "r²SCAN", "program": "dft", "known_error": "On metals with no moment on V to Ni or in an f shell in our tests, it told rightly whether a magnet has a net moment or is an antiferromagnet in 4 of 7, gave moments to 7 of 18 that have no magnetic order, and made weak magnets' moments several times too large. Its competing phases and elements may have used any of our builds. Put on one zero, their energies agreed within 0.13 meV per atom in nine of ten, but about one magnetic run in fifty ended in another state."}, "notes": ["The moments are spins alone, and a site's is that within a sphere whose radius is about 0.4 of its atom's shortest bond.", "A label such as La1 counts that element's sites, in the structure's order.", "The values with spin–orbit coupling rest on a further run, with no atom moved and the spins started along c. All the others leave it out.", "The polarisation is averaged over about 0.1 eV."], "caution": "Some of these results are doubtful; see the notes after them.", "structure": {"cell": {"a": 7.157, "b": 17.133, "c": 7.15}, "sites": [["La", "4c", 0, 0.0788, 0.25], ["La", "4c", 0, 0.413, 0.25], ["La", "8d", 0.25, 0.25, 0], ["Sn", "4c", 0, 0.8896, 0.25], ["C", "4c", 0, 0.2719, 0.25], ["Sb", "4c", 0, 0.612, 0.25]], "relaxed_in": "r²SCAN", "starting_structure": "a calculated one from the Alexandria database"}, "values": {"magnetic_order": "ferromagnetic", "kind_of_order_is_decided_in_this_method": true, "net_moment_μB_per_formula_unit": 0.45, "magnetisation_T": 0.024, "site_moments_μB": {"La1": 0.13}, "spin_polarisation_at_fermi_level_percent": 31, "with_spin_orbit": {"net_spin_moment_μB_per_formula_unit": 0.37}, "without_it_on_the_same_k_points": {"net_spin_moment_μB_per_formula_unit": 0.37}, "list_of_orders": [{"order": "parallel spins", "energy_meV_per_magnetic_atom": 0}, {"order": "no moments", "energy_meV_per_magnetic_atom": 11.8}]}, "ground_state": {"method": "r²SCAN", "program": "dft", "energy_above_hull_meV_per_atom": 54}, "notes_on_the_results": {"notes": ["By their coarse meshes of k-points, the list's energies can be several meV off.", "DFT often gives a metal weak moments that the real one lacks, so this one's may not be real.", "This is the lowest state found from seven collinear starts. The list's distances and energies, per magnetic atom, are from rougher runs with fewer k-points, on the structure relaxed from parallel spins. With the full k-points, and relaxed only where that promised a gain, the best other state lies 7.6 meV per magnetic atom higher. Most of the moment lies outside the spheres of the atoms that count as magnetic, so these energies aren't couplings between those atoms' spins. The atoms that count as magnetic here are 1/4 of the La."]}}